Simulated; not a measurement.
{"material": "amorphous SiO₂/largely crystalline HfO₂ with an oxide layer of 75% Sm and 25% P", "family": "dipole layers between amorphous silica and largely crystalline hafnia", "design": {"dopant": "Sm", "codopant": "P", "share": 25}, "added_cations_1e14_per_cm2": {"P": 1.81, "Sm": 5.44}, "method": "Learned potentials made this structure. NEP89 quenched the two films, and PET-MAD relaxed them, and then, with every mass set to 25 u, melted the middle of the stack at 5000 K, held it at 3200 K for 4.5 ps, cooled it to 1400 K in 9 ps and then to 100 K, and relaxed it. r²SCAN in our DFT code at 500 eV (PAW, Γ point, dipole correction) then relaxed it for up to 12 steps, towards 0.12 eV/Å. Atoms tagged 0 stayed where the potentials put them, and those tagged 2 moved as one body. The undoped stacks' and crystalline oxides' values were calculated beforehand in our DFT code, with the same PAW files. A threshold shift is the vacuum step of a blank, which is the same stack with a layer of HfO₂, less this stack's. The learned potential is poor for open 4f shells, so it melted Y in place of Sm, and only the DFT relaxation tells the two apart. There Sm is trivalent, with its 4f electrons held in the core, so their levels are left out of the gap. In trials with P alone, no chain of bonds joined the silica to the hafnia in 3 of 16 cells. The shift of such a cell is that of two separate faces with the oxide between them, and not of a bonded gate stack.", "check_against_measurements": "This method missed its check: for six elements, differences between mean shifts were 0.32 V off, where 0.25 was allowed and predicting no change gives 0.44. That supports a large change's direction, and not its size. The other quantities are unchecked. No measured shift was compared for P. No measured shift was compared for Sm.", "limits": "There is no silicon channel, gate metal or fixed charge, and the layer was put at the interface by hand. The potentials have no explicit long-range electrostatics. PET-MAD's energies favour large dipoles more than r²SCAN's do, so it probably exaggerates differences between layers. The slab's free faces can set its gap. The melt's height is fixed by an assumed volume for each oxide, which the added thickness mostly repeats.", "note": "This is one small glass. Its step scatters from glass to glass by 0.6 to 1.2 V, depending on the layer, so only the mean of many is a prediction. A state's shares are as our DFT code divides it among the atoms, and another division would give other shares.", "caution": "Some of these results are doubtful; see the notes after them.", "zero_of_the_shifts": "The blank only adds HfO₂ to HfO₂, which should shift nothing, yet its vacuum step lies 0.26 ± 0.05 V from that of the stack with no layer, for an unknown cause. So the zero of these shifts is unsure by about that much, and those from the blank were mostly more negative than the measured ones.", "threshold_shift_of_all_cells_V": {"mean": -0.531, "standard_error": 0.08, "cells": 126, "mean_from_the_stack_with_no_layer": -0.278}, "r2SCAN": {"vacuum_step_hafnia_less_silica_eV": -0.592, "slab_gap_eV": 3.911, "highest_filled_state_shares": {"O": 0.95, "Si": 0.01, "Hf": 0.04, "Sm": 0.0, "P": 0.0}, "lowest_empty_state_shares": {"O": 0.38, "Si": 0.0, "Hf": 0.61, "Sm": 0.01, "P": 0.0}, "threshold_shift_V": -1.331, "largest_force_left_eV_per_angstrom": 0.088, "dopants": {"P": {"effective_coordination_number": 3.96, "oxygen_bond_angstrom": 1.541, "share_of_its_oxygens_on_Si": 0.0, "share_of_its_oxygens_on_Hf": 0.38}, "Sm": {"effective_coordination_number": 5.48, "oxygen_bond_angstrom": 2.335, "share_of_its_oxygens_on_Si": 0.52, "share_of_its_oxygens_on_Hf": 0.33}}, "Si_O_Si_bridges": 42, "oxygens_on_one_Si": 12, "O_O_bonds": 0}, "structure_from_the_learned_potentials": {"cell_angstrom": [10.5, 10.5, 30.0], "elements": "O O O O O Si O Si O O O O Si O Si O Si O Si O O O O Si O Si Si Si O Si O O O Si O Si Si O Si Si O O Si O O Si O Si O O O O O O O Si Si O O O O Si O O O O O O Si O O Si O O O O Hf O Hf Hf Hf Hf O O O O O O O Hf O O O O O O Hf O Hf Hf O O O O O O Hf O O O O Hf O Hf O O O Hf O Hf O O O O Hf O O O O O Hf Hf Hf O O Hf Hf O O Hf O Hf Hf Hf O O O Sm Sm O Sm O O O O O Sm O Sm P Sm P O O O O", "tags": "1110100010101001100111111110100100011111110100100011001110100000010000101121112222212122212111212212111121221121212122222211221222121111121121121111111111111111111111", "positions_angstrom": [[3.787, 1.94, 10.124], [2.459, 7.701, 10.009], [6.214, 7.859, 11.678], [7.817, 4.798, 8.165], [10.126, 4.672, 12.945], [1.522, 1.25, 6.414], [5.402, 3.393, 7.908], [4.64, 0.647, 6.545], [7.211, 4.054, 15.107], [2.52, 8.545, 5.594], [3.582, 4.434, 9.895], [1.077, 5.396, 6.895], [4.307, 0.517, 9.578], [9.558, 6.74, 8.126], [8.636, 4.002, 7.008], [9.471, 1.349, 9.788], [5.356, 9.206, 11.884], [3.071, 0.876, 6.3], [10.462, 2.067, 8.767], [5.276, 10.187, 10.586], [3.889, 8.834, 12.461], [7.367, 6.538, 9.858], [8.527, 10.394, 14.153], [9.062, 4.688, 11.739], [10.391, 1.714, 12.335], [3.571, 1.771, 15.726], [7.332, 0.458, 13.288], [1.106, 8.886, 6.311], [7.851, 5.71, 12.273], [4.436, 5.568, 5.913], [0.708, 10.421, 5.851], [1.128, 2.874, 9.876], [4.964, 9.688, 5.911], [10.241, 6.297, 6.706], [1.336, 2.779, 5.808], [6.073, 3.154, 14.457], [4.194, 4.645, 12.324], [8.459, 3.229, 11.389], [1.446, 3.872, 16.819], [9.111, 1.72, 11.373], [3.206, 5.772, 12.837], [9.588, 5.286, 10.299], [2.011, 4.146, 6.441], [7.913, 0.714, 11.781], [1.316, 8.785, 7.938], [4.153, 4.334, 8.392], [2.856, 3.48, 11.962], [5.995, 3.208, 6.384], [0.04, 7.7, 5.928], [4.352, 5.691, 7.534], [4.098, 0.336, 16.267], [2.802, 1.425, 14.352], [7.597, 3.036, 6.278], [9.241, 5.176, 6.039], [2.915, 10.225, 9.466], [2.67, 3.096, 10.354], [6.658, 6.358, 11.311], [9.753, 3.099, 7.75], [6.005, 9.995, 13.145], [5.626, 4.54, 5.519], [3.855, 8.33, 7.833], [4.02, 8.399, 6.203], [4.667, 7.1, 5.467], [5.421, 1.825, 5.779], [1.115, 1.322, 7.959], [6.699, 1.82, 13.86], [2.792, 3.655, 7.794], [5.012, 0.698, 8.129], [2.661, 8.774, 8.855], [3.067, 4.83, 5.399], [5.375, 5.37, 11.394], [8.626, 5.834, 9.094], [1.961, 8.586, 19.865], [6.992, 8.493, 18.556], [2.181, 2.054, 24.6], [5.805, 3.258, 20.916], [3.796, 9.656, 20.32], [5.603, 8.545, 20.698], [7.431, 8.452, 24.173], [2.179, 5.865, 23.078], [0.43, 8.453, 24.176], [0.431, 3.201, 24.175], [7.431, 6.979, 22.785], [9.257, 8.499, 20.015], [0.43, 9.703, 22.591], [9.268, 8.658, 17.168], [0.431, 1.73, 22.785], [5.682, 7.307, 24.599], [0.431, 4.453, 22.592], [5.674, 7.077, 19.308], [9.178, 9.746, 24.546], [0.538, 3.704, 18.177], [2.153, 5.165, 20.828], [4.75, 5.877, 15.195], [9.18, 2.054, 24.599], [6.99, 0.472, 18.804], [3.931, 8.452, 24.176], [7.43, 1.729, 22.785], [7.425, 9.71, 20.343], [5.68, 5.865, 23.077], [4.025, 5.847, 18.965], [10.385, 7.26, 14.961], [5.634, 5.746, 20.953], [1.631, 8.603, 13.772], [2.18, 7.305, 24.601], [6.945, 3.371, 18.529], [5.68, 0.616, 23.075], [9.18, 7.305, 24.6], [5.73, 0.531, 21.011], [8.945, 5.34, 17.068], [3.928, 4.451, 22.594], [0.374, 9.677, 20.606], [7.43, 9.702, 22.589], [8.865, 3.404, 17.736], [3.928, 9.702, 22.592], [9.166, 3.479, 19.776], [2.178, 9.747, 24.549], [2.18, 0.616, 23.076], [0.431, 6.98, 22.786], [9.18, 0.617, 23.074], [5.68, 2.056, 24.6], [5.68, 4.497, 24.551], [7.451, 6.046, 19.25], [9.201, 5.632, 21.036], [7.43, 3.201, 24.176], [3.931, 1.729, 22.786], [9.145, 1.693, 16.842], [3.93, 6.978, 22.789], [7.428, 4.452, 22.592], [2.177, 4.496, 24.552], [7.474, 4.457, 20.466], [9.181, 5.866, 23.076], [8.94, 7.207, 18.382], [6.879, 10.327, 16.202], [9.196, 0.35, 20.923], [5.676, 1.908, 19.459], [4.063, 4.471, 20.484], [9.18, 4.495, 24.549], [2.113, 0.342, 20.952], [8.839, 10.358, 16.127], [5.681, 9.747, 24.548], [0.276, 4.808, 20.138], [5.595, 9.812, 17.517], [3.93, 3.201, 24.176], [0.27, 9.822, 15.395], [0.545, 3.781, 15.476], [5.073, 3.753, 13.323], [4.501, 4.548, 17.11], [2.259, 7.417, 12.039], [2.637, 2.698, 16.686], [8.826, 5.597, 14.894], [4.938, 2.753, 15.653], [5.893, 6.394, 17.229], [2.366, 5.204, 16.97], [0.289, 6.4, 18.912], [7.086, 6.991, 15.071], [1.132, 2.92, 13.51], [5.066, 8.315, 15.836], [3.561, 9.48, 14.604], [0.825, 8.437, 15.119], [2.31, 7.18, 18.141], [5.735, 6.891, 15.752], [4.133, 3.202, 18.945], [4.222, 8.422, 18.513], [2.005, 8.208, 16.132], [4.35, 0.427, 18.868]]}, "structure_after_r2SCAN": {"cell_angstrom": [10.5, 10.5, 30.0], "elements": "O O O O O Si O Si O O O O Si O Si O Si O Si O O O O Si O Si Si Si O Si O O O Si O Si Si O Si Si O O Si O O Si O Si O O O O O O O Si Si O O O O Si O O O O O O Si O O Si O O O O Hf O Hf Hf Hf Hf O O O O O O O Hf O O O O O O Hf O Hf Hf O O O O O O Hf O O O O Hf O Hf O O O Hf O Hf O O O O Hf O O O O O Hf Hf Hf O O Hf Hf O O Hf O Hf Hf Hf O O O Sm Sm O Sm O O O O O Sm O Sm P Sm P O O O O", "tags": "1110100010101001100111111110100100011111110100100011001110100000010000101121112222212122212111212212111121221121212122222211221222121111121121121111111111111111111111", "positions_angstrom": [[3.771, 1.954, 10.147], [2.44, 7.735, 10.036], [6.34, 8.017, 11.668], [7.817, 4.798, 8.165], [10.101, 4.873, 12.937], [1.522, 1.25, 6.414], [5.402, 3.393, 7.908], [4.64, 0.647, 6.545], [7.186, 4.286, 15.118], [2.52, 8.545, 5.594], [3.603, 4.449, 9.886], [1.077, 5.396, 6.895], [4.294, 0.545, 9.573], [9.558, 6.74, 8.126], [8.636, 4.002, 7.008], [9.465, 1.413, 9.828], [5.364, 9.278, 11.876], [3.071, 0.876, 6.3], [10.462, 2.067, 8.767], [5.283, 10.241, 10.569], [3.916, 8.838, 12.423], [7.34, 6.544, 9.832], [8.407, 10.565, 14.235], [9.016, 4.799, 11.759], [10.372, 1.841, 12.371], [3.536, 2.09, 15.794], [7.252, 0.639, 13.326], [1.106, 8.886, 6.311], [7.786, 5.794, 12.258], [4.436, 5.568, 5.913], [0.708, 10.421, 5.851], [1.142, 2.899, 9.866], [4.964, 9.688, 5.911], [10.241, 6.297, 6.706], [1.336, 2.779, 5.808], [6.047, 3.377, 14.486], [4.119, 4.807, 12.353], [8.437, 3.331, 11.417], [1.342, 4.233, 16.885], [9.096, 1.827, 11.407], [3.038, 5.826, 12.921], [9.58, 5.344, 10.313], [2.011, 4.146, 6.441], [7.882, 0.842, 11.83], [1.316, 8.785, 7.938], [4.153, 4.334, 8.392], [2.869, 3.569, 11.956], [5.995, 3.208, 6.384], [0.04, 7.7, 5.928], [4.352, 5.691, 7.534], [4.03, 0.684, 16.396], [2.865, 1.693, 14.381], [7.597, 3.036, 6.278], [9.241, 5.176, 6.039], [2.914, 10.24, 9.434], [2.675, 3.132, 10.367], [6.624, 6.475, 11.296], [9.753, 3.099, 7.75], [5.917, 10.166, 13.143], [5.626, 4.54, 5.519], [3.855, 8.33, 7.833], [4.02, 8.399, 6.203], [4.667, 7.1, 5.467], [5.421, 1.825, 5.779], [1.115, 1.322, 7.959], [6.608, 2.013, 13.865], [2.792, 3.655, 7.794], [5.012, 0.698, 8.129], [2.661, 8.774, 8.855], [3.067, 4.83, 5.399], [5.248, 5.618, 11.425], [8.626, 5.834, 9.094], [1.864, 9.02, 19.98], [6.92, 8.89, 18.669], [2.064, 2.476, 24.696], [5.698, 3.676, 21.021], [3.698, 10.085, 20.419], [5.501, 8.958, 20.798], [7.314, 8.874, 24.269], [2.062, 6.287, 23.174], [0.313, 8.875, 24.272], [0.314, 3.623, 24.271], [7.314, 7.4, 22.881], [9.169, 8.926, 20.1], [0.313, 10.125, 22.687], [9.195, 8.976, 17.221], [0.314, 2.152, 22.882], [5.564, 7.729, 24.695], [0.314, 4.875, 22.689], [5.569, 7.49, 19.409], [9.061, 10.168, 24.643], [0.479, 4.037, 18.268], [2.048, 5.59, 20.918], [4.741, 6.328, 15.218], [9.062, 2.476, 24.695], [6.895, 0.876, 18.93], [3.814, 8.873, 24.272], [7.312, 2.151, 22.881], [7.335, 10.118, 20.454], [5.563, 6.287, 23.173], [3.943, 6.241, 19.032], [10.445, 7.681, 14.832], [5.512, 6.162, 21.048], [1.604, 9.158, 13.696], [2.063, 7.727, 24.698], [6.86, 3.744, 18.619], [5.562, 1.038, 23.171], [9.063, 7.727, 24.697], [5.6, 0.946, 21.112], [8.86, 5.667, 17.199], [3.811, 4.873, 22.69], [0.282, 10.137, 20.698], [7.313, 10.124, 22.686], [8.806, 3.728, 17.85], [3.811, 10.123, 22.688], [9.073, 3.87, 19.884], [2.061, 10.168, 24.646], [2.062, 1.038, 23.172], [0.314, 7.402, 22.882], [9.063, 1.039, 23.17], [5.563, 2.478, 24.696], [5.562, 4.919, 24.648], [7.336, 6.441, 19.36], [9.089, 6.04, 21.125], [7.313, 3.623, 24.272], [3.813, 2.151, 22.882], [9.112, 1.994, 16.977], [3.813, 7.4, 22.885], [7.311, 4.874, 22.688], [2.06, 4.918, 24.648], [7.372, 4.856, 20.561], [9.063, 6.288, 23.173], [8.836, 7.587, 18.516], [6.82, 10.783, 16.322], [9.082, 0.775, 21.02], [5.572, 2.321, 19.575], [3.945, 4.886, 20.575], [9.063, 4.917, 24.645], [2.006, 0.791, 21.042], [8.773, 10.679, 16.204], [5.564, 10.169, 24.645], [0.168, 5.2, 20.262], [5.534, 10.229, 17.63], [3.813, 3.623, 24.273], [0.222, 10.222, 15.448], [0.383, 4.168, 15.573], [5.058, 3.985, 13.35], [4.48, 4.91, 17.153], [2.061, 7.556, 12.123], [2.536, 3.056, 16.644], [8.875, 5.891, 14.967], [4.911, 3.039, 15.696], [5.87, 6.787, 17.304], [2.268, 5.556, 17.007], [0.174, 6.777, 19.024], [7.102, 7.346, 15.153], [1.095, 3.142, 13.598], [5.12, 8.722, 15.95], [3.664, 9.844, 14.541], [0.836, 8.896, 15.047], [2.196, 7.61, 18.162], [5.747, 7.29, 15.83], [4.01, 3.585, 19.059], [4.141, 8.843, 18.614], [2.029, 8.618, 16.029], [4.258, 0.842, 18.964]]}, "notes_on_the_results": {"known_limit": "Where our DFT code holds a lanthanide's 4f shell in the core, it uses pslibrary's PAW files with an added f projector. That projector was set by agreement with VASP, so a repeat in VASP isn't wholly independent. "}, "run_times": ["melt and quench of 2 cells with the learned potential PET-MAD, 64 runs (166 atoms): 2,978 to 6,451 s each on 4 vCPUs (AMD EPYC, Intel Xeon).", "r²SCAN relaxation in our DFT code, 128 runs (166 atoms): 169 to 1,270 s each on 16 vCPUs (AMD EPYC, Intel Xeon).", "HSE06 single point in our DFT code, 3 runs (166 atoms): 434 to 578 s each on 16 vCPUs (AMD EPYC)."]}